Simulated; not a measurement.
{"formula": "Ce3Pr2NdN6", "space_group": "C2/m", "property": "orbital make-up of the electronic states", "method": {"name": "r²SCAN, with Löwdin's projections of the states", "program": "our DFT code", "known_error": "In our tests on 61 crystals, our DFT code and VASP agreed within 0.05 eV on a centre and 1 point on a share nine times in ten, but another choice of orbitals often changes a share by 10 to 60% of itself, and typically moves a centre by 0.1 eV, or by 0.3 for an early metal's d and 0.7 for a metal's p."}, "notes": ["Our DFT code projects the states on free atoms' orbitals, made orthogonal by Löwdin's method, and our own script averages over energy, so counts and shares are approximate.", "A shell's centre is the mean energy of the middle 80% of its filled states, over all its element's atoms, and its marks are the means around their 10% and 90% points. Its count includes its share of the bonds, so a formally empty shell has one too.", "What a shell has below the lowest energy that is counted, as in the 2s bands of N, O and F, is left out, so its count can be short.", "Energies are from the Fermi level, and states are counted down to −12 eV. A shell may have gaps between its marks, so its centre is a mean and needn't be a level. Weight in a distant band can pull a mark far out, and the centre too.", "Densities of states are of both spins, and are converged to about 5%, except beside narrow peaks and in dips. Those at the Fermi level are averaged over about 0.1 eV, so beside a steep edge they take in its tail.", "The rest of the states lies in shells that aren't named, such as most elements' outer s, or in no orbital, as between the atoms. Most metals' empty p shells aren't projected on, so their neighbours' counts and shares take in part of that weight.", "The d shells of Ce, Pr and Nd are wide enough to take in part of the neighbours' states, so their weight in the filled states and at the Fermi level can be too high.", "These states are calculated without spin–orbit coupling, which would split Ce 4f.", "The remaining notes are on the crystal's structure and ground state.", "Pr and Nd are calculated as trivalent, with their 4f electrons held in the core, so those moments and levels are left out. Their PAW files are pslibrary's, regenerated with an added f projector that was set by agreement with VASP.", "r²SCAN leaves the 4f electron of trivalent Ce at the Fermi level, which can make an insulator a metal. A partly filled 4f shell has several states in r²SCAN, and a calculation can end in one that is up to 0.1 eV per atom above the lowest.", "r²SCAN can give a metal moments that are too large, or that the real one lacks, and can choose the wrong order."], "values": {"filled_shells": {"Ce 5d": {"electrons_per_atom": 1.6, "centre_eV": -2.87, "lower_mark_eV": -3.9, "upper_mark_eV": -1.2}, "Ce 4f": {"electrons_per_atom": 1.0, "centre_eV": -1.13, "lower_mark_eV": -2.9, "upper_mark_eV": -0.1}, "Pr 5d": {"electrons_per_atom": 1.6, "centre_eV": -2.57, "lower_mark_eV": -3.8, "upper_mark_eV": -0.5}, "Nd 5d": {"electrons_per_atom": 1.6, "centre_eV": -2.59, "lower_mark_eV": -3.8, "upper_mark_eV": -0.6}, "N 2p": {"electrons_per_atom": 4.0, "centre_eV": -2.72, "lower_mark_eV": -3.7, "upper_mark_eV": -1.9}}, "states_at_the_fermi_level_per_eV_per_atom": 0.52, "mean_states_per_eV_per_atom_in_ranges_from_the_fermi_level": {"−1.5 to 0 eV": 0.17, "−0.3 to 0 eV": 0.56, "0 to 0.3 eV": 0.6, "0 to 1.5 eV": 2.04}, "shares_at_the_fermi_level_percent": {"Ce 4f": 70, "Pr 5d": 12, "Ce 5d": 8, "Nd 5d": 6, "N 2p": 4, "the rest": 1}, "states_at_the_fermi_level_per_eV_per_atom_of_its_element": {"Ce 5d": 0.16, "Ce 4f": 1.47, "Pr 5d": 0.37, "Nd 5d": 0.35, "N 2p": 0.037}}, "structure": {"cell": {"a": 6.269, "b": 10.858, "c": 6.278, "beta": 109.43}, "sites": [["Ce", "2a", 0, 0, 0], ["Ce", "4g", 0, 0.3336, 0], ["Pr", "4h", 0, 0.1667, 0.5], ["Nd", "2d", 0, 0.5, 0.5], ["N", "4i", 0.2574, 0, 0.7649], ["N", "8j", 0.2464, 0.1655, 0.2353]], "relaxed_in": "r²SCAN", "starting_structure": "a calculated one from the Alexandria database"}, "ground_state": {"method": "r²SCAN", "program": "our DFT code", "energy_above_hull_meV_per_atom": 0, "magnetic_order_without_the_4f_moments_of_Pr_and_Nd": "antiferromagnetic"}, "notes_on_the_results": {"notes": ["Within 1.5 eV of the Fermi level the density of states, per eV and atom and averaged over about 0.1 eV, is highest (4.34) at +1.10 eV. It stays above half of that from +0.73 to +1.33 eV. Unaveraged, it is under 0.002, as in a gap or a very light band, from about −1.37 to −1.07 eV."]}, "run_times": {"this_property": ["Our DFT code, r²SCAN single point with density of states (24 atoms, 147 k-points, 864-point k-mesh for the density of states, spin-polarised): 10 min on 16 vCPUs (Intel Xeon)."]}}